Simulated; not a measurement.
{"formula": "C5H6OS", "space_group": "P2_1/c", "property": "effective masses", "method": {"name": "r²SCAN+rVV10 without spin–orbit coupling or phonons, as the bare bands' conductivity masses, averaged over each edge's carriers at 300 K", "program": "The DFT code and BoltzTraP2 26.3.1"}, "notes": ["A carrier's mass is the harmonic mean over directions.", "The distance to the next band is the least at one k-point, among the states within 0.1 eV of the edge.", "A density-of-states mass gives the effective density of states at 300 K, and can lie under the conductivity mass where a band isn't parabolic.", "Coordinates of k are in the reciprocal axes of the conventional cell.", "The remaining notes are on the crystal's structure and ground state.", "In a crystal of molecules, the gap in r²SCAN+rVV10 was typically 35 to 45% narrower than by G₀W₀ in our tests."], "structure": {"cell": {"a": 10.909, "b": 7.435, "c": 6.706, "beta": 105.86}, "sites": [["C", "4e", 0.086, -0.0029, 0.3036], ["C", "4e", 0.1363, 0.1185, 0.1951], ["C", "4e", 0.1763, 0.572, 0.9827], ["C", "4e", 0.295, 0.0007, 0.5053], ["C", "4e", 0.3974, 0.6468, 0.3118], ["H", "4e", -0.0133, 0.5419, 0.7586], ["H", "4e", 0.0901, 0.1921, 0.056], ["H", "4e", 0.1546, 0.6704, 0.087], ["H", "4e", 0.331, 0.5924, 0.3927], ["H", "4e", 0.3656, 0.7201, 0.75], ["H", "4e", 0.4929, 0.6559, 0.4161], ["O", "4e", 0.4061, 0.5282, 0.1483], ["S", "4e", 0.2964, 0.152, 0.3094]], "relaxed_in": "r²SCAN+rVV10", "starting_structure": "a measured one from the Crystallography Open Database"}, "values": {"electron_mass_mₑ": 4.8, "electron_masses_by_direction_mₑ": {"at 23° from c": 3.1, "at 3° from [101]": 6.1, "along b": 7.5}, "electron_density_of_states_mass_mₑ": 4.2, "effective_density_of_conduction_states_at_300_K_per_cm3": 2.2e+20, "conduction_bottom_at": "Γ", "distance_to_the_next_conduction_band_eV": 0.0, "hole_mass_mₑ": 14, "hole_masses_by_direction_mₑ": {"at 10° from c": 11, "along b": 15, "at 10° from the normal to the bc plane": 17}, "hole_density_of_states_mass_mₑ": 11, "effective_density_of_valence_states_at_300_K_per_cm3": 9.6e+20, "valence_top_at": "near k = (0.07, 0, −0.28)", "distance_to_the_next_valence_band_eV": 0.0}, "ground_state": {"method": "r²SCAN+rVV10", "program": "dft", "energy_above_hull_meV_per_atom": 238, "magnetic_order": "none"}, "notes_on_the_results": {"notes": ["The remaining notes are on the crystal's structure and ground state.", "Its volume ends 5% smaller than in the measured structure from which it began. The calculation leaves out thermal and zero-point expansion."], "on_the_method": {"known_error": "We have no test on crystals of molecules or on bands as narrow as its electrons' and holes', whose masses depend strongly on the functional, and whose real carriers often hop as small polarons."}}, "run_times": {"this_property": ["r²SCAN+rVV10 single point with band energies, 6 runs (52 atoms, 24 k-points): from 13 s (bands at 1 k-point) to 56 s (bands at 320 k-points) on 16 vCPUs (Intel Xeon), summing to 3.4 min.", "BoltzTraP2, band interpolation and Boltzmann transport (52 atoms, 8 bands, 357 irreducible k-points): 4 s on 4 vCPUs (AMD EPYC).", "Together these used 54 vCPU-minutes."]}}